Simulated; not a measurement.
{"formula": "Ca3CuZn", "space_group": "C2/m", "property": "plasma frequency and Fermi velocity", "method": {"name": "r²SCAN", "program": "The DFT code and BoltzTraP2 26.3.1", "known_error": "In our tests on 28 metals, its plasma frequencies missed the measured ones by 13% in the median and were mostly too high, most of all in the magnets Fe and FeSn, at 1.7 and 2.6 times the measured."}, "notes": ["BoltzTraP2 interpolated the bands from 4426 irreducible k-points. The sums over the Fermi surface are at 300 K, without spin–orbit coupling. The plasma frequency is Drude's, unscreened. All electrons are taken to have one mean free path λ, which isn't calculated. Correlations that make electrons heavier are left out."], "values": {"plasma_frequency_eV": 3.7, "rms_fermi_velocity_1e5_m_per_s": 4.46, "resistivity_times_mean_free_path_1e-16_ohm_m2": 18.0, "lowest_plasma_frequency_eV": 2.81, "highest_plasma_frequency_eV": 4.37, "resistivity_times_mean_free_path_along_best_axis_1e-16_ohm_m2": 13.6, "resistivity_times_mean_free_path_along_worst_axis_1e-16_ohm_m2": 26.2}, "structure": {"cell": {"a": 10.423, "b": 6.617, "c": 8.947, "beta": 115.66}, "sites": [["Ca", "4i", 0.0145, 0, 0.2422], ["Ca", "4i", 0.295, 0, 0.6626], ["Ca", "4i", 0.3089, 0, 0.1395], ["Cu", "4g", 0, 0.3178, 0], ["Zn", "4h", 0, 0.3099, 0.5]], "relaxed_in": "r²SCAN", "starting_structure": "a calculated one from the Alexandria database"}, "ground_state": {"method": "r²SCAN", "program": "dft", "energy_above_hull_meV_per_atom": 51, "magnetic_order": "none"}, "notes_on_the_results": {"notes": ["The plasma frequency is 4.37 eV along b, 3.73 at 2° from c and 2.81 at 2° from the normal to the bc plane, with a root mean square of 3.70. On their own k-mesh, these sums have 0.73 states per eV and atom at the Fermi level.", "The resistivity times λ is 13.6 × 10⁻¹⁶ Ω m² along b, 18.0 along c and 26.2 normal to the bc plane, with a harmonic mean of 18.0."]}, "run_times": {"this_property": ["r²SCAN single point with band energies, 11 runs (10 atoms, 168 k-points): from 18 s (bands at 85 k-points) to 1.8 min (bands at 1,507 k-points) on 16 vCPUs (Intel Xeon), summing to 9.1 min.", "BoltzTraP2, band interpolation and Boltzmann transport, 4 runs (10 atoms, 7 bands): from 3 s (85 irreducible k-points) to 11 s (1,507 irreducible k-points) on 4 vCPUs (Intel Xeon), summing to 23 s.", "BoltzTraP2, band interpolation and Boltzmann transport (10 atoms, 7 bands, 4,426 irreducible k-points): 42 s on 32 vCPUs (AMD EPYC).", "Together these used 2.8 vCPU-hours."]}}